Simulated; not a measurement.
{"formula": "SrBi2PtO6", "space_group": "R3", "property": "orbital make-up of the electronic states", "method": {"name": "r²SCAN, with Löwdin's projections of the states", "program": "our DFT code", "known_error": "In our tests on 61 crystals, our DFT code and VASP agreed within 0.05 eV on a centre and 1 point on a share nine times in ten, but another choice of orbitals often changes a share by 10 to 60% of itself, and typically moves a centre by 0.1 eV, or by 0.3 for an early metal's d and 0.7 for a metal's p."}, "notes": ["Our DFT code projects the states on free atoms' orbitals, made orthogonal by Löwdin's method, and our own script averages over energy, so counts and shares are approximate.", "A shell's centre is the mean energy of the middle 80% of its filled states, over all its element's atoms, and its marks are the means around their 10% and 90% points. Its count includes its share of the bonds, so a formally empty shell has one too.", "What a shell has below the lowest energy that is counted, as in the 2s bands of N, O and F, is left out, so its count can be short.", "Energies are from the valence-band top, and states are counted down to −12 eV, or −17 for Bi 6s. A shell may have gaps between its marks, so its centre is a mean and needn't be a level. Weight in a distant band can pull a mark far out, and the centre too.", "The shares of the highest filled and the lowest empty state are means over any states that are degenerate with them. Those within 0.3 eV can differ, since a flatter band nearby can outweigh that state.", "The rest of the states lies in shells that aren't named, such as most elements' outer s, or in no orbital, as between the atoms. Most metals' empty p shells aren't projected on, so their neighbours' counts and shares take in part of that weight.", "The empty d shell of Sr is projected on for the shares, and not for the counts.", "The d shell of Sr is wide enough to take in part of the neighbours' states, so its weight in the filled states can be too high.", "These states are calculated without spin–orbit coupling, which would split Bi 6p and Pt 5d.", "The remaining notes are on the crystal's structure and ground state.", "In our tests on compounds of Rh, Ir, Pd, Pt or Au with oxygen or a halogen, the gap in r²SCAN was typically 30 to 50% narrower than HSE06's, which may itself be too wide.", "With spin–orbit coupling a gap in r²SCAN is usually too narrow, so it needn't be nearer the real one than the gap without."], "values": {"filled_shells": {"Bi 6s": {"electrons_per_atom": 1.8, "centre_eV": -9.34, "lower_mark_eV": -10.7, "upper_mark_eV": -2.1}, "Bi 6p": {"electrons_per_atom": 1.4, "centre_eV": -4.0, "lower_mark_eV": -6.1, "upper_mark_eV": -1.4}, "Pt 5d": {"electrons_per_atom": 7.6, "centre_eV": -3.76, "lower_mark_eV": -6.1, "upper_mark_eV": -0.5}, "O 2p": {"electrons_per_atom": 5.0, "centre_eV": -3.3, "lower_mark_eV": -6.0, "upper_mark_eV": -1.1}}, "shares_within_0.3_eV_of_the_valence_band_top_percent": {"O 2p": 56, "Pt 5d": 29, "Bi 6s": 7, "Bi 6p": 4, "Sr 4d": 2, "the rest": 2}, "shares_within_0.3_eV_of_the_conduction_band_bottom_percent": {"Pt 5d": 30, "Bi 6p": 28, "O 2p": 22, "Sr 4d": 2, "Bi 6s": 1, "the rest": 16}, "shares_of_the_highest_filled_state_percent": {"O 2p": 60, "Pt 5d": 27, "Bi 6s": 7, "Bi 6p": 3, "the rest": 3}, "shares_of_the_lowest_empty_state_percent": {"Bi 6p": 31, "Pt 5d": 28, "O 2p": 19, "Sr 4d": 2, "the rest": 19}}, "structure": {"cell": {"a": 5.921, "c": 14.922}, "sites": [["Sr", "3a", 0, 0, 0], ["Bi", "3a", 0, 0, 0.2189], ["Bi", "3a", 0, 0, 0.7287], ["Pt", "3a", 0, 0, 0.5209], ["O", "9b", 0.0181, 0.7531, 0.6064], ["O", "9b", 0.0601, 0.3332, 0.1185]], "relaxed_in": "r²SCAN", "starting_structure": "a calculated one from the Alexandria database"}, "ground_state": {"method": "r²SCAN", "program": "our DFT code", "energy_above_hull_meV_per_atom": 116, "magnetic_order": "none"}, "run_times": {"this_property": ["Our DFT code, r²SCAN single point with density of states, 2 runs (10 atoms, 5×5×5 k-mesh, 12×12×12 k-mesh for the density of states): 26 to 28 s each on 16 vCPUs (AMD EPYC).", "Of these, the runs added for the analysis of the shells (methods run: r²SCAN) used 6.9 vCPU-minutes.", "Of these, the runs added for the analysis of the band edges (methods run: r²SCAN) used 7.5 vCPU-minutes.", "A calculation may also rest on runs that weren't added for it."]}}